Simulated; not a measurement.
{"formula": "GaAl3P4", "space_group": "P-43m", "property": "a dopant's or impurity's charge states, levels and formation energy", "of": {"defect": "interstitial Fe"}, "series": ["Guests between the atoms in GaAl3P4 (P-43m)", "Fe between the atoms in different crystals"], "results": {"r²SCAN": {"method": {"name": "r²SCAN supercell at one k-point, searched from several starting structures in PBEsol, corrected for its size, and set against HSE06's band edges, with the energies of the states that are stable or nearly so from a larger supercell of 96 atoms", "program": "VASP 6.6.1 for the supercells and the alignment of the band edges, and our DFT code for the host's permittivities, gap in HSE06 and competing phases, with our own scripts for the search, the relaxations and the size correction", "known_error": "As it's run here, against 10 measured levels of interstitials (all in Si or Ge), this method was 0.08 eV off on average, or 7% of the gap (18% at worst), where guessing mid-gap is 27% off. Any that it didn't find in the gap (2) count as at its edge. That passed our mark. The tests of the method as it's run here weren't blind: the calculation, and our rules for which values count, were refined after results on those cases had been seen, though nothing was fitted to them. Formation energies were checked only for 8 interstitial 3d metals in Si, and were 0.43 eV (16%) from measured ones on average, and mostly too low.", "formation_energies": "They are VASP's, all shifted by under 0.01 eV, which is our DFT code's difference from it on single points at a charge of +1, each with its own elements. That is because VASP's PAW files here are lighter."}, "values": {"host_band_gap_in_HSE06_eV": 2.31, "stable_charges": [3, 2, 1, 0], "transition_levels": [{"charges": "+3/+2", "above_valence_band_eV": 0.0, "below_conduction_band_eV": 2.3}, {"charges": "+2/+1", "above_valence_band_eV": 0.54, "below_conduction_band_eV": 1.76}, {"charges": "+1/0", "above_valence_band_eV": 1.59, "below_conduction_band_eV": 0.72}], "formation_energy_with_fermi_level_at_valence_band_top_eV": {"+3": 0.35, "+2": 0.36, "+1": 0.9, "0": 2.49, "-1": 5.12, "-2": 8.06}, "formation_energy_with_fermi_level_in_mid_gap_eV": 2.05, "growth_for_these_energies": {"favours_the_defect": "most", "chemical_potentials_from_elements_at_0_K_eV": {"Fe": -0.09}, "in_equilibrium_with": ["solid Fe₃Ga from the Materials Project", "solid FeP from the Materials Project", "solid GaP from the Materials Project"]}, "unpaired_electrons": {"+3": 5, "+2": 4, "+1": 3, "0": 2}, "capture_of_a_carrier": {"charge_before": 0, "captures": "hole", "zero_phonon_line_eV": 1.59, "relaxation_energy_eV": 0.37, "mean_phonon_energy_meV": null, "huang_rhys_factor": null, "classical_barrier_to_nonradiative_capture_eV": null, "emission_peak_if_radiative_eV": 1.22, "emission_width_at_300_K_eV": null}}, "bader_charges": {"method": "Bader's partition of r²SCAN's density in our DFT code, on VASP's structures and spins, in units of e. They are usually much smaller than formal charges.", "by_the_cell's_charge": {"+3": {"guest": 0.82, "nearest_neighbours": [{"element": "Al", "count": 4, "mean_charge": 2.21, "in_the_perfect_crystal": 2.21}, {"element": "P", "count": 4, "mean_charge": -1.76, "in_the_perfect_crystal": -1.89}]}, "+2": {"guest": 0.74, "nearest_neighbours": [{"element": "Ga", "count": 1, "mean_charge": 0.91, "in_the_perfect_crystal": 0.92}, {"element": "Al", "count": 4, "mean_charge": 2.21, "in_the_perfect_crystal": 2.21}, {"element": "P", "count": 4, "mean_charge": -1.8, "in_the_perfect_crystal": -1.89}]}, "+1": {"guest": 0.48, "nearest_neighbours": [{"element": "Al", "count": 6, "mean_charge": 2.21, "in_the_perfect_crystal": 2.21}, {"element": "P", "count": 4, "mean_charge": -1.9, "in_the_perfect_crystal": -1.89}]}, "0": {"guest": 0.05, "nearest_neighbours": [{"element": "Ga", "count": 1, "mean_charge": 0.82, "in_the_perfect_crystal": 0.92}, {"element": "Al", "count": 3, "mean_charge": 2.21, "in_the_perfect_crystal": 2.21}, {"element": "P", "count": 6, "mean_charge": -1.87, "in_the_perfect_crystal": -1.89}]}}}, "second_code": {"method": "Our DFT code repeated the stable states in r²SCAN as single points on VASP's structures and spins, with its own PAW files and its own energies of the elements. It then searched each for a lower electronic state, with the spin free and the atoms held. The structures, the band edges, any change in a larger supercell and any hydrogen-like estimate are taken from the first calculation, so those aren't checked.", "levels_above_valence_band": {"(+3/+2)": {"VASP_eV": 0.0, "dft_eV": 0.0, "difference_as_percent_of_the_gap": -0.3}, "(+2/+1)": {"VASP_eV": 0.54, "dft_eV": 0.55, "difference_as_percent_of_the_gap": 0.5}, "(+1/0)": {"VASP_eV": 1.59, "dft_eV": 1.59, "difference_as_percent_of_the_gap": 0.3}}, "formation_energy_from_the_elements_in_mid_gap": {"VASP_eV": 1.96, "dft_eV": 1.96, "difference_as_percent": -0.1}, "search_by_charge": {"+3": "It found no state more than 0.05 eV lower.", "+2": "It found no state more than 0.05 eV lower.", "+1": "It found no state more than 0.05 eV lower.", "0": "It found no state more than 0.05 eV lower."}}}, "HSE06": {"method": {"name": "HSE06 supercell at one k-point, with the atoms relaxed from where r²SCAN left them after a search in PBEsol, and corrected for its size, with r²SCAN's changes of energy in a larger supercell of 96 atoms", "program": "Our DFT code, after the semilocal runs in VASP 6.6.1, with our own scripts for the search, the relaxations and the size correction", "known_error": "As it's run here, against 9 measured levels of interstitials (all in Si or Ge), this method was 0.13 eV off on average, or 12% of the gap (28% at worst), where guessing mid-gap is 26% off. Any that it didn't find in the gap (2) count as at its edge. That missed our pass mark, since it lacked over a fifth of the levels. It gave no value for 1 more. The tests of the method as it's run here weren't blind: the calculation, and our rules for which values count, were refined after results on those cases had been seen, though nothing was fitted to them."}, "values": {"host_band_gap_eV": 2.31, "stable_charges": [2, 1, 0], "transition_levels": [{"charges": "+2/+1", "above_valence_band_eV": 0.64, "below_conduction_band_eV": 1.67}, {"charges": "+1/0", "above_valence_band_eV": 1.92, "below_conduction_band_eV": 0.38}], "capture_of_a_carrier": {"charge_before": 2, "captures": "electron", "zero_phonon_line_eV": 1.67, "relaxation_energy_eV": 0.15, "mean_phonon_energy_meV": null, "huang_rhys_factor": null, "classical_barrier_to_nonradiative_capture_eV": null, "emission_peak_if_radiative_eV": 1.52, "emission_width_at_300_K_eV": 0.23}}}, "DD-RSH-CAM": {"method": {"name": "DD-RSH-CAM supercell at one k-point, with the atoms relaxed from where r²SCAN left them after a search in PBEsol, and corrected for its size, with r²SCAN's changes of energy in a larger supercell of 96 atoms", "program": "Our DFT code, after the semilocal runs in VASP 6.6.1, with our own scripts for the search, the relaxations and the size correction", "known_error": "As it's run here, against 9 measured levels of interstitials (all in Si or Ge), this method was 0.23 eV off on average, or 20% of the gap (54% at worst), and mostly too high, where guessing mid-gap is 26% off. Any that it didn't find in the gap (2) count as at its edge. That missed our pass mark, since it lacked over a fifth of the levels. It gave no value for 1 more. The tests of the method as it's run here weren't blind: the calculation, and our rules for which values count, were refined after results on those cases had been seen, though nothing was fitted to them."}, "values": {"stable_charges": null, "transition_levels": null}}}, "agreement": "The functionals r²SCAN and HSE06 agree that this defect can turn positive (a donor level), but not on its charges: in r²SCAN it is stable at a charge of +3, +2, +1 and 0; in HSE06 at +2, +1 and 0. A level counts here however deep it is, and needn't dope the crystal. The defect has no settled list of charges in DD-RSH-CAM. Of the levels that can be compared, (+1/0) differs most: r²SCAN and HSE06 put it 69% and 83% of the way up their gaps, and differ by 14% of the gap. Levels that aren't settled in DD-RSH-CAM are left out of this comparison, and may differ more. These results aren't independent: the hybrids start from r²SCAN's structures and spins, or from each other's, and try no other charge, and r²SCAN takes HSE06's band edges.", "formation_energy_from_the_elements_in_mid_gap": {"about": "The guest comes from its element at 0 K, and any atom that it replaces returns to its own, so no compound limits their chemical potentials. The Fermi level is in the middle of HSE06's gap, and each method has its own lowest charge there. The elements have r²SCAN's structures and magnetic orders in each method, but for weak moments and moves worth under 0.05 eV, and any change that r²SCAN found in a larger supercell is added in each. Unless it's noted otherwise, the r²SCAN and rev-vdW-DF2 values are VASP's, shifted by our DFT code's difference from it on single points in r²SCAN. The HSE06 value comes from the same code and supercells as its levels, with no dispersion forces. The rev-vdW-DF2 value comes from single points in VASP on r²SCAN's structures and spins, at each charge within 0.5 eV of the lowest in r²SCAN. HSE06's and rev-vdW-DF2's formation energies haven't been checked against measurements. HSE06's value rests on elemental Fe, and a hybrid is poorly suited to a magnetic metal.", "r²SCAN": {"program": "VASP, shifted towards our DFT code", "charge": 1, "energy_eV": 1.96}, "HSE06": {"program": "our DFT code", "charge": 1, "energy_eV": 1.52, "by_charge_with_fermi_level_at_valence_band_top_eV": {"+2": -0.27, "+1": 0.37, "0": 2.29}}, "rev-vdW-DF2": {"program": "VASP, shifted towards our DFT code", "charge": 1, "energy_eV": 2.14}, "agreement": {"on_the_sign": "they agree", "spread_eV": 0.62, "spread_as_percent_of_the_mean_size": 33}}, "explaining_quantities": {"about": "These are for the first supercell, and the charges that came out stable, except those whose energy is only an estimate. Each functional relaxes from the last one's structure, and stops once it's predicted to gain under 8 meV more (16 in r²SCAN, after its first step), so distances may be a few hundredths of an Å off its own minimum, or still the last one's. One k-point can split bonds that should be equal, by as much as 6% for a soft centre in a narrow gap, and so a splitting of that size doesn't show a real distortion. A guest's move off its site may be false too. Orbitals are Kohn–Sham ones at the supercell's one k-point, which misses the band edges, and count from that functional's own valence-band top with no correction for the cell's charge, so they aren't transition levels. The nearest atoms needn't all be bonded.", "host_band_edges_on_r²SCAN's_structure_with_the_mean_potentials_aligned": {"r²SCAN": {"valence_band_top_eV": 0.0, "conduction_band_bottom_eV": 1.94}, "HSE06": {"valence_band_top_eV": -0.29, "conduction_band_bottom_eV": 2.02}}, "host_static_permittivity_in_r²SCAN_principal_values": [10.0, 10.0, 10.0], "r²SCAN": {"moments_and_shares": "within VASP's atomic spheres", "by_charge": {"+3": {"nearest_atoms_Å": {"P": [2.34, 2.34, 2.35, 2.35], "Al": [2.85, 2.85, 2.86, 2.86, 2.86, 2.87]}, "largest_move_of_a_host_atom_Å": 0.14, "the_cell's_moment_μB": 5, "moment_on_the_guest_μB": 3.31, "highest_filled_orbital": {"eV": -0.6, "percent_on_the_guest": 5}, "lowest_empty_orbital": {"eV": 0.4, "percent_on_the_guest": 75}}, "+2": {"nearest_atoms_Å": {"P": [2.35, 2.36, 2.4, 2.4], "Al": [2.82, 2.83, 2.83, 2.84], "Ga": [2.85, 2.87]}, "largest_move_of_a_host_atom_Å": 0.13, "the_cell's_moment_μB": 4, "moment_on_the_guest_μB": 3.1, "highest_filled_orbital": {"eV": 0.21, "percent_on_the_guest": 76}, "lowest_empty_orbital": {"eV": 0.73, "percent_on_the_guest": 79}}, "+1": {"no_atom_moved_in_this_functional": true, "nearest_atoms_Å": {"P": [2.35, 2.38, 2.38, 2.4], "Al": [2.75, 2.76, 2.78, 2.8, 2.81, 2.82]}, "largest_move_of_a_host_atom_Å": 0.08, "the_cell's_moment_μB": 3, "moment_on_the_guest_μB": 2.63, "highest_filled_orbital": {"eV": 0.63, "percent_on_the_guest": 77}, "lowest_empty_orbital": {"eV": 1.75, "percent_on_the_guest": 77}}, "0": {"nearest_atoms_Å": {"Ga": [2.44], "Al": [2.45, 2.45, 2.47], "P": [2.7, 2.72, 2.72, 2.72, 2.72, 2.75]}, "largest_move_of_a_host_atom_Å": 0.09, "the_cell's_moment_μB": 2, "moment_on_the_guest_μB": 2.1, "highest_filled_orbital": {"eV": 1.13, "percent_on_the_guest": 83}, "lowest_empty_orbital": {"eV": 2.25, "percent_on_the_guest": 22}}}}, "HSE06": {"moments_and_shares": "Hirshfeld's and Voronoi's, in our DFT code", "by_charge": {"+2": {"nearest_atoms_Å": {"P": [2.36, 2.38, 2.42, 2.42], "Al": [2.83, 2.84, 2.85, 2.86], "Ga": [2.86, 2.87]}, "largest_move_of_a_host_atom_Å": 0.13, "the_cell's_moment_μB": 4, "moment_on_the_guest_μB": 3.28, "highest_filled_orbital": {"eV": -0.43, "percent_on_the_guest": 31}, "lowest_empty_orbital": {"eV": 1.71, "percent_on_the_guest": 51}}, "+1": {"nearest_atoms_Å": {"P": [2.37, 2.4, 2.41, 2.44], "Al": [2.75, 2.76, 2.8, 2.8, 2.82, 2.83]}, "largest_move_of_a_host_atom_Å": 0.09, "the_cell's_moment_μB": 3, "moment_on_the_guest_μB": 2.69, "highest_filled_orbital": {"eV": 0.4, "percent_on_the_guest": 51}, "lowest_empty_orbital": {"eV": 2.54, "percent_on_the_guest": 14}}, "0": {"no_atom_moved_in_this_functional": true, "nearest_atoms_Å": {"Ga": [2.44], "Al": [2.45, 2.45, 2.47], "P": [2.7, 2.72, 2.72, 2.72, 2.72, 2.75]}, "largest_move_of_a_host_atom_Å": 0.09, "the_cell's_moment_μB": 2, "moment_on_the_guest_μB": 2.15, "highest_filled_orbital": {"eV": 1.2, "percent_on_the_guest": 57}, "lowest_empty_orbital": {"eV": 2.67, "percent_on_the_guest": 6}}}}, "DD-RSH-CAM": {"moments_and_shares": "Hirshfeld's and Voronoi's, in our DFT code", "by_charge": {"+2": {"is_settled": false, "nearest_atoms_Å": {"P": [2.39, 2.41, 2.44, 2.44], "Al": [2.83, 2.84, 2.85, 2.87], "Ga": [2.86, 2.87]}, "largest_move_of_a_host_atom_Å": 0.13, "the_cell's_moment_μB": 4, "moment_on_the_guest_μB": 3.56, "highest_filled_orbital": {"eV": -0.62, "percent_on_the_guest": 6}, "lowest_empty_orbital": {"eV": 2.43, "percent_on_the_guest": 20}}, "+1": {"is_settled": false, "nearest_atoms_Å": {"P": [2.37, 2.41, 2.41, 2.45], "Al": [2.75, 2.77, 2.81, 2.81, 2.83, 2.84]}, "largest_move_of_a_host_atom_Å": 0.1, "the_cell's_moment_μB": 3, "moment_on_the_guest_μB": 2.94, "highest_filled_orbital": {"eV": 0.54, "percent_on_the_guest": 52}, "lowest_empty_orbital": {"eV": 2.78, "percent_on_the_guest": 5}}, "0": {"is_settled": false, "nearest_atoms_Å": {"Al": [2.51, 2.51, 2.53], "Ga": [2.55], "P": [2.7, 2.7, 2.7, 2.74, 2.74, 2.74]}, "largest_move_of_a_host_atom_Å": 0.22, "the_cell's_moment_μB": 2, "moment_on_the_guest_μB": 2.87, "highest_filled_orbital": {"eV": 2.22, "percent_on_the_guest": 6}, "lowest_empty_orbital": {"eV": 2.78, "percent_on_the_guest": 7}}}}}, "structure": {"host": {"relaxed_in": "r²SCAN", "relaxed_by": "our DFT code", "cell": {"a": 5.473}, "sites": [["Ga", "1a", 0, 0, 0], ["Al", "3c", 0, 0.5, 0.5], ["P", "4e", 0.2502, 0.2502, 0.2502]], "starting_structure": "an ordered model of a disordered alloy, made by putting other elements into a structure from the Materials Project or the Crystallography Open Database and relaxing it with the learned potential PET-OMat"}, "defect_in_r²SCAN": {"supercell_vectors_Å": [[-5.473, -5.473, 5.473], [-5.473, 5.473, 5.473], [-5.473, 0.0, -10.945]], "the_16_nearest_atoms_from_the_guest_by_charge_Å": {"+3": [["P", 1.36, 1.34, -1.35], ["P", -1.36, 1.34, 1.36], ["P", -1.36, -1.37, -1.35], ["P", 1.35, -1.36, 1.36], ["Al", 0.0, 2.85, 0.0], ["Al", -0.01, -0.01, -2.85], ["Al", 0.0, -2.86, 0.0], ["Al", 0.0, -0.01, 2.86], ["Al", 2.86, -0.01, 0.01], ["Al", -2.87, -0.01, 0.0], ["P", -1.39, 4.1, -1.38], ["P", 1.38, 4.1, 1.39], ["P", -1.39, 1.37, -4.11], ["P", 4.12, 1.37, 1.39], ["P", 1.38, 1.37, 4.12], ["P", -4.13, 1.38, -1.38]], "+2": [["P", 1.36, -1.37, 1.34], ["P", -1.38, 1.37, 1.35], ["P", -1.38, -1.37, -1.4], ["P", 1.36, 1.38, -1.41], ["Al", -0.01, 0.01, 2.82], ["Al", -0.02, -2.83, -0.03], ["Al", 0.0, 0.0, -2.83], ["Al", 0.02, 2.84, -0.02], ["Ga", 2.85, 0.03, -0.03], ["Ga", -2.86, -0.03, -0.03], ["P", 1.37, 1.38, 4.1], ["P", -1.39, -1.39, 4.11], ["P", -1.38, 4.11, -1.39], ["P", 1.38, 4.12, 1.38], ["P", 4.12, 1.39, 1.37], ["P", -1.38, -4.13, 1.36]], "+1": [["P", -1.36, 1.35, 1.35], ["P", -1.4, -1.37, -1.35], ["P", 1.35, -1.38, 1.4], ["P", 1.38, 1.4, -1.39], ["Al", 2.75, 0.01, 0.0], ["Al", 0.0, 0.01, -2.76], ["Al", 0.0, -2.78, 0.0], ["Al", 0.01, 2.8, -0.02], ["Al", 0.01, -0.01, 2.81], ["Al", -2.82, -0.01, -0.01], ["P", 4.1, 1.37, 1.37], ["P", 4.1, -1.37, -1.36], ["P", 1.36, -1.37, -4.1], ["P", -1.38, 1.37, -4.1], ["P", 1.37, 4.11, 1.39], ["P", 1.37, -4.12, -1.37]], "0": [["Ga", 1.4, 1.42, 1.4], ["Al", 1.41, -1.41, -1.43], ["Al", -1.43, -1.41, 1.41], ["Al", -1.43, 1.43, -1.42], ["P", -0.02, -2.7, -0.01], ["P", -0.03, -0.01, -2.72], ["P", -2.72, -0.01, -0.02], ["P", 2.72, -0.01, -0.02], ["P", -0.02, -0.02, 2.72], ["P", -0.03, 2.75, -0.02], ["Al", 4.08, -1.37, 1.35], ["Ga", 1.36, -4.09, 1.35], ["Al", 1.36, -1.37, 4.09], ["Al", -1.38, 1.36, 4.08], ["Al", 4.09, 1.36, -1.37], ["Ga", 1.34, 1.35, -4.1]]}}}, "notes": {"on all the methods": ["Charges from +4 to −2 were calculated, in a supercell of 48 atoms whose images lie 9.5 Å apart. There, at one mean-value k-point, away from Γ, VASP relaxed 183 defect structures with PBEsol, and then, with r²SCAN, the best at each charge that the defect held. A relaxation stops, often at its first step in the second functional, once it is predicted to gain under 4 meV more in the first or 8 meV in the second (16 after its first step), and that gain is counted. One that runs out of steps may have up to 50 meV left. The size correction (after Kumagai and Oba) uses a static permittivity of 10.0. Of the structures in PBEsol, 112 began from random places, at charges of +3, +2, +1, 0 and −1. An earlier best structure at each such charge was also relaxed further in PBEsol, towards a tolerance of 0.2 meV. Where PBEsol left other forms near the best there, the lowest few were relaxed in r²SCAN too. Last, nine in PBEsol began from the best structure of a nearby charge. That stage, with its finds carried to nearby charges, lowered the first supercell's own state by 0.08 eV at 0. Since the first supercell's size can decide between close structures, two more of them, at charges of +2 and +1, were relaxed in r²SCAN in a larger one too. No clearly lower state came of that.", "Only its likeliest places and some random ones were calculated, so a lower one may have been missed.", "A guest that takes a host atom's site, and leaves that atom between the others, can count as this defect too, but the search often misses such forms. The values aren't compared with those of the two as separate defects, which may cost less.", "Every value leaves out spin–orbit coupling, which in r²SCAN narrows the host's gap by 0.02 eV (1%).", "The host was relaxed with its symmetry kept. On a coarser k-mesh that both codes took, VASP's gap with the supercell's PAW files differs from our DFT code's in HSE06 by +0.003 eV (+0.1%), and in DD-RSH-CAM by +0.009 eV (+0.4%).", "DD-RSH-CAM's share of exact exchange comes from the electronic permittivity in r²SCAN, and wasn't made self-consistent. Fitted to the screening in the random-phase approximation on r²SCAN's bands, its inverse range is 1.24 Å⁻¹.", "The search can still miss a lower structure. In 91 settled defects of a random sample, twelve further random starting structures at each charge that they held lowered the least energy at some Fermi level by over 0.1 eV in 11, in r²SCAN's first supercell. The median of those falls was 0.4 eV (17% of the gap), and the largest 1.9 eV. Counting unstable charges too, 27 of 424 states fell by over 0.1 eV. This record's search had one more round than was tested there, and how often that still misses a structure wasn't measured.", "At a charge of 0, the search's last stage replaced its earlier state, for a gain of under 0.5 eV. That earlier state could still be the lower in a larger supercell or a hybrid.", "To scale any error here, 0.1 eV is 4.3% of this crystal's gap in HSE06. The tests and other runs of ours that the methods' notes cite mostly used earlier builds of the programs."], "on r²SCAN": ["Aligned by the mean electrostatic potential, HSE06's valence-band top lies 0.29 eV below r²SCAN's, and its conduction-band bottom 0.08 eV above r²SCAN's, whose gap is 1.94 eV with the supercell's settings. Unless it is said below, a deep level stays put while those edges move, so its depth changes by that edge's shift.", "With r²SCAN, VASP also relaxed the states that are stable or nearly so in a larger supercell, of 96 atoms whose images lie 13.4 Å apart, and corrected them likewise. That changed their energies by −0.15 eV at +3, −0.04 eV at +2, 0.00 eV at +1, +0.02 eV at 0 and +0.12 eV at −1. The results include those changes, while the structures and the relaxation that follows a capture are the first cell's. Any other charge takes the change of the nearest one that was repeated. Counting from the valence-band top, the first cell alone gave (+2/+1) at 0.51 eV; (+1/0) at 1.56 eV. A still larger cell might move (+3/+2) by up to as much again, either way.", "No negative state was found to be stable in the gap (though the crossing (0/−1) lies only 0.33 eV inside the conduction band).", "At a charge of +2, with four unpaired electrons and 89% of the atoms' spin on one Fe, it has 4 P at 2.35 to 2.40 Å, 4 Al at 2.83 Å and 1 Ga at 2.85 Å. At a charge of +1, with three unpaired electrons and 91% of the atoms' spin on one Fe, it has 4 P at 2.35 to 2.40 Å and 6 Al at 2.75 to 2.82 Å. At a charge of +3, with five unpaired electrons and 80% of the atoms' spin on one Fe, it has 4 P at 2.35 Å and 4 Al at 2.85 Å. At a charge of 0, with two unpaired electrons and 96% of the atoms' spin on one Fe, it has 1 Ga at 2.44 Å, 3 Al at 2.46 Å and 6 P at 2.70 to 2.75 Å.", "These energies put the crystal 3 meV per atom above its competing phases of other formulas, which is within the functional's error, so it is taken as level with them, which narrows the chemical potentials' range or fixes them. From its element at 0 K, whatever else that would form, it costs 0.09 eV less.", "At a charge of 0 the defect can capture a hole from the valence-band top, which frees 1.59 eV. The atoms then rearrange, by 17.6 amu^½ Å in mass-weighted distance, and give 0.37 eV to phonons, so the emission peaks at 1.22 eV. Of that relaxation, 0.04 eV is the correction for the cell's size, mostly for the ions' polarisation beyond it. The motion and its forces are only those within the cell. An atom moves by 1.5 Å or more, even to the nearest copy of the final structure. Any error in HSE06's gap passes into these energies. So this capture's relaxation probably includes a step from one well to another, which one pair of parabolas doesn't describe, and no phonon energy, Huang–Rhys factor, barrier or width is given. This isn't the light of a transition within Fe's own d or f shells, which wasn't calculated. In our tests of an earlier version of this method in GaN, emission peaks were 0.15 to 0.9 eV too low, or 4 to 26% of its gap.", "Where Fe has a partly filled d or f shell, its levels are less sure, since r²SCAN misplaces such a shell. That near the valence-band top, and at so high a charge, (+3/+2) may not lie in the gap at all, given the error of the correction for the cell's size.", "No formation energy is given at a charge of +4, where the spin that lay lowest in PBEsol had some of its charge in a band, so that the one that was kept may be an excited state.", "The size correction reaches 1.9 eV in the first supercell, so the energy at a charge of +3 is less sure. The level (+3/+2) lies inside r²SCAN's own valence band, and would leave the gap if it moved with that edge to HSE06's.", "The chemical potentials rest on energies at 0 K in r²SCAN, by our DFT code, of the elements, the host and any competing phases, each relaxed within its symmetry and searched for lower magnetic states in small cells. Those phases were picked from lists of known and predicted crystals by earlier calculations and learned potentials' estimates, so one may have been missed. Unmeasured cells that seem to be only the host with a little of the guest weren't counted.", "Only the nearest neighbours are listed, so longer bonds may be left out."], "on HSE06": ["Our DFT code then relaxed the perfect cell and eight of the defect's structures in HSE06, on the same lattice. The perfect cell's atoms hardly moved. The valence-band top and the gap of 2.31 eV are HSE06's by our DFT code for the crystal's own cell, whose atoms were relaxed likewise, but on a k-mesh and with its symmetry kept. That hardly changed the gap.", "At each structure's end our DFT code searched for a lower electronic state, with the net spin free. The atoms were held in that search, so it can miss a state that is lower only once they have moved. At a charge of −2 the state that counts is that search's, with opposed moments and no net spin, and lies 0.45 eV below the state with no net spin from which the search began, which is part of its gain on relaxing.", "With r²SCAN, VASP also relaxed the states that are stable or nearly so in a larger supercell, of 96 atoms whose images lie 13.4 Å apart, and corrected them likewise. That changed their energies by −0.15 eV at +3, −0.04 eV at +2, 0.00 eV at +1, +0.02 eV at 0 and +0.12 eV at −1. HSE06 wasn't run in that cell, and its energies at those charges are given the same changes. A still larger cell might move a level by up to as much again, either way. Any other charge takes the change of the nearest one that was repeated.", "As the Fermi level rises through the gap, the defect's charge goes from +2 to +1, then 0. (+2/+1) lies 0.64 eV above the valence-band top and 1.67 eV below the conduction-band bottom. (+1/0) lies 1.92 eV above the valence-band top and 0.38 eV below the conduction-band bottom. No negative state was found to be stable in the gap (though the crossing (0/−1) lies only 0.48 eV inside the conduction band).", "Counting from the valence-band top, the study from r²SCAN's energies, in the same gap, has (+3/+2) at 0.00 eV; (+2/+1) at 0.54 eV; (+1/0) at 1.59 eV.", "At a charge of +2, with four unpaired electrons and 82% of the atoms' spin on one Fe, it has 4 P at 2.36 to 2.42 Å, 4 Al at 2.83 to 2.86 Å and 2 Ga at 2.86 Å. At a charge of +1, with three unpaired electrons and 90% of the atoms' spin on one Fe, it has 4 P at 2.37 to 2.44 Å and 6 Al at 2.75 to 2.83 Å. At a charge of 0, with two unpaired electrons and 93% of the atoms' spin on one Fe, it has 1 Ga at 2.44 Å, 3 Al at 2.46 Å and 6 P at 2.70 to 2.75 Å.", "In HSE06 some of the charge is in a band at a charge of +4, so that state is left out.", "The defect's own relaxation in HSE06 gained 0.01 eV at +3, 0.02 eV at +2, 0.02 eV at +1, 0.00 eV at 0, 0.04 eV at −1 and 0.45 eV at −2.", "At a charge of +2 the defect can capture an electron from the conduction-band bottom, which frees 1.67 eV. The atoms then rearrange, by 28.3 amu^½ Å in mass-weighted distance, and give 0.15 eV to phonons, so the emission peaks at 1.52 eV. Of that relaxation, 0.05 eV is the correction for the cell's size, mostly for the ions' polarisation beyond it. The motion and its forces are only those within the cell. An atom moves by 1.5 Å or more, even to the nearest copy of the final structure. Any error in HSE06's gap passes into these energies. One pair of parabolas doesn't describe so long a move, so the phonons' energy, the Huang–Rhys factor and the barrier can't be trusted. This isn't the light of a transition within Fe's own d or f shells, which wasn't calculated. This hybrid's light, as it's calculated here, wasn't checked against measurement.", "Where Fe has a partly filled d or f shell, its levels are less sure, since its starting structures and spins come from semilocal functionals, and a hybrid too can misplace such a shell.", "Only the nearest neighbours are listed, so longer bonds may be left out."], "on DD-RSH-CAM": ["Our DFT code then relaxed the perfect cell and eight of the defect's structures in DD-RSH-CAM, on the same lattice. The perfect cell's atoms moved by up to 0.01 Å, which gained 0.01 eV, and the defect's structures were given the same moves beforehand. The valence-band top and the gap of 2.46 eV are DD-RSH-CAM's by our DFT code for the crystal's own cell, whose atoms were relaxed likewise, but on a k-mesh and with its symmetry kept. That widened the gap by 0.01 eV. DD-RSH-CAM's share of exact exchange falls from 100% at short range to 13% at long range, which is the inverse of the crystal's electronic permittivity, and is half way between at 0.4 Å.", "At each structure's end our DFT code searched for a lower electronic state, with the net spin free. The atoms were held in that search, so it can miss a state that is lower only once they have moved. At a charge of −2 it found a state 2.43 eV lower, with a net moment of 2.0 μB, which isn't counted, since a carrier is in a band or a wide orbital there, which gains too much by exchange with itself in so small a cell.", "With r²SCAN, VASP also relaxed the states that are stable or nearly so in a larger supercell, of 96 atoms whose images lie 13.4 Å apart, and corrected them likewise. That changed their energies by −0.15 eV at +3, −0.04 eV at +2, 0.00 eV at +1, +0.02 eV at 0 and +0.12 eV at −1. DD-RSH-CAM wasn't run in that cell, and its energies at those charges are given the same changes. A still larger cell might move a level by up to as much again, either way. Any other charge takes the change of the nearest one that was repeated.", "Its levels in DD-RSH-CAM aren't settled, since at a charge of 0 a carrier has a wide orbital, which in so small a cell gains up to 0.2 eV too much by exchange with itself.", "Counting from the valence-band top, the study from r²SCAN's energies, in HSE06's gap of 2.3 eV, has (+3/+2) at 0.00 eV; (+2/+1) at 0.54 eV; (+1/0) at 1.59 eV. That puts (+3/+2) 2.30 eV, (+2/+1) 1.76 eV and (+1/0) 0.72 eV below HSE06's conduction-band bottom.", "These further numbers aren't settled. By DD-RSH-CAM's own states, at +4, +3, +2, +1, 0, −1 and −2, (+2/+1) lies 1.03 eV below the conduction-band bottom, and (+1/0) lies 0.15 eV below the conduction-band bottom. The energy of so spread an electron depends on the cell. At its one k-point, the perfect crystal's lowest empty level lies 0.46 eV above the conduction-band bottom, and the electron gains up to 0.24 eV by exchange with itself."]}, "run_times": ["HSE06 single point, with a search for lower states, in our DFT code, 2 runs (48 to 49 atoms): 295 to 1,256 s each on 8 vCPUs (Intel Xeon).", "HSE06 relaxation, with a search for lower states, in our DFT code, 10 runs (48 to 49 atoms): 138 to 1,609 s each on 8 vCPUs (AMD EPYC, Intel Xeon).", "HSE06 band edges of the host in our DFT code, 2 runs (8 atoms): 9 to 33 s each on 16 vCPUs (AMD EPYC, Intel Xeon).", "HSE06 relaxation of the host's own cell in our DFT code (8 atoms): 13 s on 8 vCPUs (AMD EPYC).", "DD-RSH-CAM single point, with a search for lower states, in our DFT code (48 atoms): 145 s on 8 vCPUs (AMD EPYC).", "DD-RSH-CAM relaxation, with a search for lower states, in our DFT code, 9 runs (48 to 49 atoms): 147 to 7,376 s each on 8 vCPUs (AMD EPYC, Intel Xeon).", "DD-RSH-CAM band edges of the host in our DFT code, 2 runs (8 atoms): 9 to 14 s each on 16 vCPUs (AMD EPYC).", "DD-RSH-CAM relaxation of the host's own cell in our DFT code (8 atoms): 17 s on 8 vCPUs (AMD EPYC).", "HSE06 single point of a reference in our DFT code (1 atoms): 43 s on 8 vCPUs (AMD EPYC).", "r²SCAN single point, with a search for lower states, in our DFT code, 5 runs (48 to 49 atoms): 29 to 158 s each on 8 vCPUs (AMD EPYC, Intel Xeon).", "r²SCAN single point of a reference in our DFT code (1 atoms): 4 s on 8 vCPUs (AMD EPYC)."]}